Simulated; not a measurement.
{"fragment": "Al(CH3CH(CH2)CH3)2I", "formula": "AlC8H18I", "abbreviations": {"CH3CH(CH2)CH3": "isobutyl, C4H9"}, "face": "θ-CuAl₂(101)", "about": "Part of a network of reactions for the thermal atomic layer deposition of CuAl2 on itself. The slab was cut from the crystal at rev-vdW-DF2's lattice (a = 6.044, c = 4.870 Å), and is 6.3 Å thick, with its lowest 42% of atoms held and Al and Cu outermost. In rev-vdW-DF2 its surface energy is 20% above that of the lowest face that was tried, (001), at chemical potentials midway between those of the film's equilibria with its two neighbouring solids. In rev-vdW-DF2's tests of this slab with Cl, CO and an adatom, a finer k-mesh than the energies' moved an energy of adsorption by up to 0.03 eV (2.5%), a wider cell (where the site was the same) by 0.01 eV (1.1%), and more held layers by 0.11 eV (10.4%), where the percentages are of those energies' mean size. By rev-vdW-DF2's static energies this ending would take up more Al even at the film's Al-poor limit, so a lone fragment here binds to a face that would probably be partly covered. The film is taken to be this form of the crystal, though it may grow in another, or be amorphous.", "method": "Plane-wave PAW DFT. rev-vdW-DF2 made the structures and vibrations, from starts that learned potentials proposed, and r²SCAN+rVV10, optB88-vdW and RPBE are single points on those structures. optB88-vdW is close kin to rev-vdW-DF2, so their agreement shows little, and RPBE has no dispersion, so it binds large fragments too weakly. A star marks what is adsorbed. Each fragment is alone in its cell on a clean face, where a film that grows is crowded and rough. Energies are electronic, with no zero-point energy unless they say so. The slab is Al64Cu32, with its lowest 40 atoms held, in a cell of 1.88 nm² by 25 Å, with a dipole correction. Its k-mesh is 2×2 shifted for structures and 2×2 shifted for energies, which are extrapolated from a Gaussian smearing of 0.2 eV. Each energy had a search for lower electronic states. rev-vdW-DF2's also tested for a magnet, and the other methods have spin only where it found one. Free molecules and solids were relaxed in rev-vdW-DF2 too, in cells and meshes of their own, and each method has one cutoff for them and the slab. Atoms count as bonded within 1.22 times the sum of their covalent radii plus 0.1 Å, and hollows of different stacking aren't told apart. Wavenumbers are with the slab held still, so by the reduced mass the stretch of a bond to one of its atoms is too low, by up to about half where that atom is much the lighter.", "search": "The learned potential PET-MAD relaxed 112 starts, which were made by docking it at random sites. It then tried 96 changes to the lowest. Another learned potential relaxed 144 more starts. DFT relaxed 4 of the proposed structures.", "known_errors": ["Against 9 binding energies of H, O and small molecules on Ru, Rh and Ir, derived from measurements, the mean absolute error was 0.33 eV (29% of the mean size) in rev-vdW-DF2, 0.49 (43%) in r²SCAN+rVV10, 0.33 (29%) in optB88-vdW and 0.29 (25%) in RPBE. In rev-vdW-DF2, all of them were too strong. RPBE's error is mostly that of NH₃ and two alkanes, which it binds too weakly or not at all. In rev-vdW-DF2, 7 differences between them of over 0.2 eV (0.61 on average) were 25% off, and 100% had the right sign. So rev-vdW-DF2 missed our pass mark (0.2 eV and 25%, with differences under 50% off and 85% right in sign). Trends between faces are barely tested. No measured case had a halogen, a precursor or a large ligand, or was on Mo or a compound.", "In all 26 whole reactions that were checked against tabulated enthalpies (of metal halides, carbonyls and RuO₄), all four methods put the way from the gaseous precursor to the film too far uphill, by a mean 1.6 to 1.9 eV a molecule (47% to 57% of the mean size). Their spread doesn't show this error, and how it's shared among the steps is unknown.", "A random 75 early fragments were searched again, about three times as hard and from another seed. In rev-vdW-DF2 that found a state over 0.1 eV lower (3% of a mean formation energy) in 6 of them, by at most 0.8 eV. The larger ones among them had had about 50 to 65 starts on PET-MAD, where later ones have 112."], "first_starts_that_became_something_else_on_PET-MAD": {"Al(CH3CH(CH2)CH3)2* + I*": 38, "Al(CH3CH(CH2)CH3)I* + CH3CH(CH2)CH3*": 10, "Al(CH3CH(CH2)CH3)* + CH3CH(CH2)CH3* + I*": 3}, "adsorption_energy_eV": {"reaction": "Al(CH3CH(CH2)CH3)2I(g) → Al(CH3CH(CH2)CH3)2I*", "rev-vdW-DF2": -1.48, "r²SCAN+rVV10": -1.7, "optB88-vdW": -1.6, "RPBE": -0.2, "range": "1.50 eV, 120% of their mean size (0.22 eV without RPBE)", "signs": "agree"}, "formation_energy_eV": {"reaction": "Al(solid) + 8 CH4(g) + HI(g) → Al(CH3CH(CH2)CH3)2I* + 7.5 H2(g)", "rev-vdW-DF2": 2.62, "r²SCAN+rVV10": 3.01, "optB88-vdW": 2.29, "RPBE": 5.14, "range": "2.85 eV, 87% of their mean size (0.72 eV without RPBE)", "signs": "agree"}, "desorption": {"about": "Whole, by detailed balance with an ideal gas, assuming that every collision sticks with no barrier, on 15 sites a nm². It may react sooner. The adsorbate's atoms vibrate harmonically on a rigid slab, with imaginary modes and those under 50 cm⁻¹ raised to that, which understates the entropy of what is loosely bound.", "°C": [200, 300, 400], "rev-vdW-DF2_zero_point_change_on_adsorbing_eV": -0.0, "free_energy_of_adsorption_at_10_Pa_eV": {"rev-vdW-DF2": [-0.05, 0.24, 0.52], "r²SCAN+rVV10": [-0.27, 0.02, 0.31], "optB88-vdW": [-0.16, 0.12, 0.41]}, "log10_rate_constant_per_s": {"rev-vdW-DF2": [3.1, 5.7, 7.5], "r²SCAN+rVV10": [0.9, 3.9, 5.9], "optB88-vdW": [1.9, 4.7, 6.7], "range": [2.2, 1.8, 1.6]}, "unbound_at_this_structure_or_too_weakly_bound_for_a_rate_in": ["RPBE"]}, "in_rev-vdW-DF2": {"bonded": "Al to 1 Al and 1 Cu; I to 1 Al and 1 Cu", "bonds_to_the_slab_Å": {"Al1–Al(s)": [2.67], "Al1–Cu(s)": [2.94], "I28–Al(s)": [2.76], "I28–Cu(s)": [2.95]}, "own_bonds_Å": {"Al1–C2": 1.99, "C2–C5": 1.54, "C5–C7": 1.53, "C5–C11": 1.53, "Al1–C15": 1.99, "C15–C18": 1.54, "C18–C20": 1.53, "C18–C24": 1.53, "Al1–I28": 2.85}, "bader_charge_e": -0.15, "bader_charges_e": {"Al1": 1.96, "C2": -0.67, "C5": 0.08, "C7": 0.02, "C11": 0.02, "C15": -0.68, "C18": 0.09, "C20": 0.02, "C24": 0.02, "I28": -0.64}, "work_function_eV": {"clean": 4.58, "with_it": 4.45}, "d_band_centre_of_the_bonded_atoms_when_clean_eV": -3.3, "largest_move_of_a_slab_atom_Å": 0.22, "wavenumbers_cm-1": "20 30 31 41 47 52 65 72 76 87 105 109 139 155 181 234 235 245 264 268 295 343 373 384 406 411 571 609 658 675 798 806 893 897 929 930 937 938 987 996 1043 1049 1140 1143 1150 1153 1183 1184 1294 1297 1301 1305 1344 1345 1362 1363 1379 1382 1425 1429 1435 1436 1446 1449 1449 1450 2820 2867 2879 2889 2909 2912 2919 2920 2925 2931 2970 2979 2982 2983 2988 2989 2990 2998", "poses_and_their_eV_above_it_on_the_structures_mesh": [["Al to 1 Al and 1 Cu; I to 1 Al and 1 Cu", 0.0], ["Al to 1 Cu; I to 1 Al", 0.01]], "structure_Å": "Al1 0.00 0.00 2.30; C2 -1.68 -0.60 3.18; H3 -2.51 0.04 2.81; H4 -1.58 -0.38 4.26; C5 -2.05 -2.08 3.00; H6 -2.16 -2.28 1.91; C7 -0.95 -3.01 3.53; H8 -0.76 -2.82 4.60; H9 0.00 -2.86 2.98; H10 -1.23 -4.07 3.41; C11 -3.39 -2.40 3.67; H12 -3.33 -2.24 4.76; H13 -3.69 -3.45 3.50; H14 -4.19 -1.75 3.28; C15 1.88 -0.14 2.92; H16 2.53 -0.23 2.03; H17 1.94 -1.13 3.42; C18 2.44 0.94 3.87; H19 2.36 1.92 3.37; C20 1.64 1.00 5.17; H21 1.67 0.04 5.70; H22 2.03 1.77 5.85; H23 0.57 1.24 4.99; C24 3.92 0.69 4.17; H25 4.06 -0.28 4.67; H26 4.34 1.47 4.82; H27 4.52 0.67 3.24; I28 -0.59 2.78 2.31; Cu(s) -0.41 1.37 -0.27; Al(s) -0.04 -1.06 -0.15; Al(s) -0.32 4.07 -0.12"}, "doubts": ["Some of these results are doubtful; see the notes after them."], "notes_on_the_results": {"doubts": ["In DFT 1 of its 4 starts didn't stay whole, and the lowest of those became Al(CH3CH(CH2)CH3)2* + I*, so this minimum may be a high and short-lived one, whose energy is no guide to how strongly the face binds it."]}, "run_times": ["a search for a fragment's poses with the learned potential PET-MAD (124 atoms): 996 s on 16 vCPUs (AMD EPYC).", "relaxations with a learned potential, and not DFT (124 atoms): 23 s on one shared H100.", "rev-vdW-DF2 relaxation of a slab, 5 runs (96 to 124 atoms): 142 to 325 s each on 16 vCPUs (AMD EPYC, Intel Xeon).", "rev-vdW-DF2 single point on a slab, with a search for lower electronic states, 4 runs (96 to 124 atoms): 40 to 269 s each on 16 vCPUs (Intel Xeon).", "r²SCAN+rVV10 single point on a slab, with a search for lower electronic states, 2 runs (96 to 124 atoms): 136 to 430 s each on 16 vCPUs (Intel Xeon).", "optB88-vdW single point on a slab, with a search for lower electronic states, 2 runs (96 to 124 atoms): 31 to 61 s each on 16 vCPUs (AMD EPYC).", "RPBE single point on a slab, with a search for lower electronic states, 2 runs (96 to 124 atoms): 27 to 32 s each on 16 vCPUs (AMD EPYC).", "rev-vdW-DF2 force constants of an adsorbate by finite differences in the DFT code, 5 runs (124 atoms): 598 to 2,103 s each on 16 vCPUs (AMD EPYC, Intel Xeon)."]}